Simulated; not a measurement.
{"material": "amorphous SiO₂/largely crystalline HfO₂ with an oxide layer of Mg, at 10.9×10¹⁴ cations/cm²", "family": "thinner and thicker dipole layers between amorphous silica and largely crystalline hafnia", "design": {"dopant": "Mg", "codopant": null, "share": 50, "cations": 12}, "added_cations_1e14_per_cm2": {"Mg": 10.88}, "method": "Learned potentials made this structure. NEP89 quenched the two films, and PET-MAD relaxed them, and then, with every mass set to 25 u, melted the middle of the stack at 5000 K, held it at 3200 K for 4.5 ps, cooled it to 1400 K in 9 ps and then to 100 K, and relaxed it. r²SCAN at 500 eV (PAW, Γ point, dipole correction) then relaxed it for up to 12 steps, towards 0.12 eV/Å. Atoms tagged 0 stayed where the potentials put them, and those tagged 2 moved as one body. The undoped stacks' and crystalline oxides' values were calculated beforehand in the DFT code, with the same PAW files. A threshold shift is the vacuum step of a blank, which is the same stack with a layer of HfO₂, less this stack's. The blank's layer has as many cations as this one. What HSE06 adds to the blank is taken from a blank with eight. No cell was tested for whether bonds still join the silica to the hafnia.", "check_against_measurements": "At this dose the method failed its check. With La, Al and Y, mean shifts from the blank were 0.37 V off, where predicting no shift gives 0.29, though the three came out in the measured order. From the stack with no layer, which wasn't the check's zero, they were 0.20 V off. The measured values were interpolated or scaled from other doses, and the other elements and quantities are unchecked at this one. Measured with Mg alone, in other stacks: −0.2 V (Ritzenthaler et al., ICICDT 2015) and −0.5 V (Sato et al., VLSI Symposium 2008), both at unknown doses.", "limits": "There is no silicon channel, gate metal or fixed charge, and the layer was put at the interface by hand. The potentials have no explicit long-range electrostatics. PET-MAD's energies favour large dipoles more than r²SCAN's do, so it probably exaggerates differences between layers. The slab's free faces can set its gap. The melt's height is fixed by an assumed volume for each oxide, which the added thickness mostly repeats.", "note": "This is one small glass. Its step scatters from glass to glass by 0.6 to 1.2 V, depending on the layer, so only the mean of many is a prediction. A state's shares are as the DFT code divides it among the atoms, and another division would give other shares.", "zero_of_the_shifts": "The blank only adds HfO₂ to HfO₂, which should shift nothing, yet its vacuum step lies 0.41 ± 0.05 V from that of the stack with no layer, for an unknown cause. So the zero of these shifts is unsure by about that much, and those from the blank were mostly more negative than the measured ones.", "threshold_shift_of_all_cells_V": {"mean": -0.498, "standard_error": 0.091, "cells": 128, "mean_from_the_stack_with_no_layer": -0.088}, "r2SCAN": {"vacuum_step_hafnia_less_silica_eV": -2.695, "slab_gap_eV": 3.011, "highest_filled_state_shares": {"Si": 0.04, "O": 0.95, "Hf": 0.0, "Mg": 0.01}, "lowest_empty_state_shares": {"Si": 0.0, "O": 0.4, "Hf": 0.6, "Mg": 0.0}, "threshold_shift_V": 1.09, "largest_force_left_eV_per_angstrom": 0.087, "dopants": {"Mg": {"effective_coordination_number": 3.93, "oxygen_bond_angstrom": 2.012, "share_of_its_oxygens_on_Si": 0.74, "share_of_its_oxygens_on_Hf": 0.32}}, "Si_O_Si_bridges": 36, "oxygens_on_one_Si": 24, "O_O_bonds": 0}, "structure_from_the_learned_potentials": {"cell_angstrom": [10.5, 10.5, 29.0], "elements": "Si Si Si O Si O Si O O O O Si Si Si Si O O Si O Si Si O O Si O Si O O Si O O Si O Si O Si Si O Si Si Si O O O O O O O O Si O O O O Si O O O O O O O O O O O O O O O O O O Hf Hf O O O O O O O O O Hf O O O O O O O O Hf O O O Hf O Hf O O Hf O Hf Hf Hf O O O Hf O O Hf Hf O O Hf O O Hf Hf O O O Hf Hf O O Hf Hf O Hf O O O O Hf Hf O O Hf O O O Mg Mg O O O O O Mg Mg Mg Mg O Mg Mg O O O Mg O Mg Mg Mg O", "tags": "101111000111011101011101101001101000010001110000010101001001000001010111211112112111222122212111221211221122222222112222112121111211212112121221111111111111111111111111", "positions_angstrom": [[2.3, 8.002, 10.868], [4.583, 10.281, 6.257], [6.232, 7.864, 11.212], [2.1, 0.804, 12.463], [7.45, 7.488, 16.126], [8.162, 3.871, 10.282], [7.96, 3.932, 8.643], [3.571, 0.845, 5.499], [2.392, 4.998, 7.761], [4.306, 2.951, 14.399], [6.085, 7.059, 9.776], [9.069, 7.684, 12.218], [2.43, 1.911, 6.016], [4.646, 1.46, 15.058], [4.487, 2.858, 10.704], [2.669, 0.891, 9.841], [4.439, 0.126, 7.86], [4.404, 4.475, 14.989], [9.932, 1.533, 7.515], [7.337, 3.388, 11.634], [3.07, 0.369, 11.314], [5.044, 7.207, 12.061], [4.771, 2.489, 9.038], [9.902, 2.539, 15.088], [5.832, 1.717, 16.163], [3.667, 1.329, 8.662], [2.994, 6.756, 9.955], [2.744, 3.464, 5.588], [8.448, 7.494, 6.814], [9.9, 6.788, 13.307], [9.125, 3.946, 15.469], [3.612, 7.319, 6.544], [2.068, 7.22, 12.259], [7.721, 10.218, 6.076], [0.664, 5.128, 5.895], [2.115, 6.365, 8.593], [6.062, 6.389, 8.283], [5.749, 3.692, 11.225], [2.249, 4.91, 6.136], [8.604, 1.15, 8.369], [9.87, 1.815, 5.912], [4.499, 5.443, 13.736], [0.983, 8.496, 10.009], [9.313, 7.245, 10.664], [9.361, 3.34, 5.574], [0.924, 1.578, 5.447], [7.606, 2.42, 8.184], [9.434, 7.773, 8.092], [8.337, 8.736, 5.774], [10.276, 7.497, 9.434], [4.711, 6.505, 7.422], [5.074, 0.349, 14.037], [7.852, 10.403, 7.688], [9.395, 9.222, 12.481], [9.651, 4.77, 6.318], [9.295, 4.494, 7.89], [0.614, 6.156, 9.102], [6.132, 10.405, 5.73], [3.072, 6.178, 5.488], [7.473, 7.268, 12.218], [4.128, 8.732, 5.958], [7.008, 7.414, 7.508], [8.808, 6.131, 5.984], [6.715, 4.896, 8.272], [2.352, 7.602, 7.554], [8.746, 8.448, 16.3], [8.712, 0.802, 5.332], [3.287, 9.27, 11.123], [2.51, 1.845, 7.643], [9.067, 0.805, 9.828], [6.56, 9.456, 11.256], [7.574, 4.412, 12.884], [8.569, 1.596, 23.594], [3.077, 6.821, 19.521], [8.262, 10.36, 19.538], [4.43, 5.127, 19.879], [1.61, 10.223, 17.821], [8.539, 3.347, 21.64], [1.894, 1.545, 19.64], [4.373, 6.841, 17.844], [0.884, 8.582, 23.668], [4.383, 8.542, 19.932], [7.074, 6.715, 17.645], [1.887, 5.091, 19.879], [4.693, 5.084, 22.124], [8.572, 8.589, 23.604], [8.536, 10.336, 21.648], [4.34, 10.226, 17.932], [5.813, 3.338, 21.828], [3.323, 1.589, 23.606], [8.542, 6.846, 21.639], [4.395, 1.511, 19.936], [0.569, 6.841, 21.839], [3.06, 3.32, 19.54], [1.719, 3.435, 17.951], [9.636, 5.09, 20.049], [3.324, 8.58, 23.594], [7.283, 6.838, 23.22], [9.725, 3.366, 18.194], [9.949, 5.093, 22.126], [4.434, 3.301, 18.077], [9.666, 8.635, 19.917], [7.277, 3.342, 23.22], [3.29, 6.818, 21.646], [8.268, 6.802, 19.503], [3.005, 10.281, 19.503], [9.949, 8.588, 22.137], [3.283, 10.341, 21.65], [3.284, 3.329, 21.64], [3.322, 5.076, 23.6], [9.95, 1.59, 22.132], [0.882, 1.59, 23.663], [0.88, 5.09, 23.658], [7.28, 10.34, 23.228], [5.674, 8.64, 18.126], [1.684, 6.726, 17.886], [0.561, 3.34, 21.842], [2.034, 10.336, 23.238], [6.134, 8.586, 23.652], [0.562, 10.337, 21.854], [8.26, 3.322, 19.556], [5.683, 5.0, 18.105], [6.128, 5.089, 23.65], [0.503, 1.983, 16.205], [8.57, 5.097, 23.591], [0.449, 5.053, 18.487], [5.683, 1.578, 18.246], [7.112, 1.588, 19.765], [7.115, 5.11, 19.622], [2.032, 6.832, 23.231], [0.341, 8.538, 18.254], [1.832, 8.534, 19.669], [4.692, 1.59, 22.13], [9.606, 10.412, 17.962], [6.13, 1.595, 23.653], [9.649, 1.541, 19.973], [7.13, 8.531, 19.586], [4.7, 8.584, 22.128], [0.398, 1.602, 18.244], [5.808, 10.339, 21.844], [0.335, 2.875, 13.8], [2.033, 3.336, 23.229], [5.815, 6.834, 21.83], [2.995, 4.794, 15.771], [7.429, 1.791, 12.014], [2.254, 2.94, 16.069], [2.87, 6.713, 16.302], [3.168, 3.644, 11.3], [2.023, 8.252, 15.43], [8.63, 1.499, 15.276], [6.126, 8.471, 16.161], [4.494, 1.303, 11.402], [8.894, 5.285, 14.085], [5.964, 0.472, 12.381], [3.641, 5.833, 11.964], [1.013, 7.868, 13.775], [9.747, 6.734, 18.135], [8.483, 0.088, 11.41], [7.316, 3.099, 15.885], [6.986, 3.284, 17.899], [7.485, 6.447, 14.923], [6.946, 10.403, 17.899], [6.3, 6.102, 13.323], [3.22, 1.231, 15.818], [8.263, 10.348, 16.285], [1.715, 2.649, 12.486], [2.638, 9.957, 16.134], [5.677, 4.614, 16.012]]}, "structure_after_r2SCAN": {"cell_angstrom": [10.5, 10.5, 29.0], "elements": "Si Si Si O Si O Si O O O O Si Si Si Si O O Si O Si Si O O Si O Si O O Si O O Si O Si O Si Si O Si Si Si O O O O O O O O Si O O O O Si O O O O O O O O O O O O O O O O O O Hf Hf O O O O O O O O O Hf O O O O O O O O Hf O O O Hf O Hf O O Hf O Hf Hf Hf O O O Hf O O Hf Hf O O Hf O O Hf Hf O O O Hf Hf O O Hf Hf O Hf O O O O Hf Hf O O Hf O O O Mg Mg O O O O O Mg Mg Mg Mg O Mg Mg O O O Mg O Mg Mg Mg O", "tags": "101111000111011101011101101001101000010001110000010101001001000001010111211112112111222122212111221211221122222222112222112121111211212112121221111111111111111111111111", "positions_angstrom": [[2.248, 8.012, 10.872], [4.583, 10.281, 6.257], [6.179, 7.735, 11.228], [1.961, 0.788, 12.371], [7.179, 7.098, 15.923], [8.154, 3.814, 10.282], [7.96, 3.932, 8.643], [3.571, 0.845, 5.499], [2.392, 4.998, 7.761], [4.146, 2.611, 14.085], [6.029, 6.998, 9.78], [8.989, 7.437, 12.181], [2.43, 1.911, 6.016], [4.388, 1.112, 14.765], [4.429, 2.843, 10.677], [2.641, 0.851, 9.801], [4.439, 0.126, 7.86], [4.166, 4.114, 14.726], [9.932, 1.533, 7.515], [7.284, 3.219, 11.555], [3.007, 0.351, 11.289], [4.975, 7.097, 12.066], [4.771, 2.489, 9.038], [9.656, 2.195, 14.897], [5.586, 1.318, 15.874], [3.667, 1.329, 8.662], [2.961, 6.763, 9.972], [2.744, 3.464, 5.588], [8.448, 7.494, 6.814], [9.802, 6.48, 13.219], [8.936, 3.594, 15.383], [3.612, 7.319, 6.544], [1.967, 7.23, 12.249], [7.721, 10.218, 6.076], [0.664, 5.128, 5.895], [2.115, 6.365, 8.593], [6.062, 6.389, 8.283], [5.712, 3.64, 11.199], [2.249, 4.91, 6.136], [8.604, 1.15, 8.369], [9.87, 1.815, 5.912], [4.334, 5.179, 13.565], [0.926, 8.495, 10.02], [9.248, 7.157, 10.604], [9.361, 3.34, 5.574], [0.924, 1.578, 5.447], [7.606, 2.42, 8.184], [9.434, 7.773, 8.092], [8.337, 8.736, 5.774], [10.26, 7.472, 9.423], [4.711, 6.505, 7.422], [4.816, -0.007, 13.75], [7.852, 10.403, 7.688], [9.415, 8.954, 12.549], [9.651, 4.77, 6.318], [9.295, 4.494, 7.89], [0.618, 6.143, 9.112], [6.132, 10.405, 5.73], [3.072, 6.178, 5.488], [7.401, 7.052, 12.182], [4.128, 8.732, 5.958], [7.008, 7.414, 7.508], [8.808, 6.131, 5.984], [6.715, 4.896, 8.272], [2.352, 7.602, 7.554], [8.448, 8.092, 16.107], [8.712, 0.802, 5.332], [3.262, 9.254, 11.125], [2.51, 1.845, 7.643], [9.051, 0.749, 9.828], [6.605, 9.302, 11.254], [7.512, 4.144, 12.865], [8.219, 1.111, 23.292], [2.741, 6.345, 19.213], [7.948, 9.892, 19.229], [4.1, 4.665, 19.601], [1.288, 9.824, 17.593], [8.188, 2.862, 21.338], [1.585, 1.107, 19.397], [4.061, 6.377, 17.564], [0.534, 8.097, 23.366], [4.051, 8.08, 19.642], [6.778, 6.305, 17.412], [1.556, 4.612, 19.59], [4.343, 4.6, 21.822], [8.222, 8.104, 23.302], [8.186, 9.851, 21.346], [3.972, 9.725, 17.591], [5.463, 2.853, 21.526], [2.973, 1.104, 23.304], [8.191, 6.362, 21.337], [4.085, 1.01, 19.619], [0.218, 6.356, 21.537], [2.738, 2.856, 19.225], [1.428, 2.979, 17.628], [9.317, 4.636, 19.746], [2.974, 8.095, 23.292], [6.932, 6.353, 22.918], [9.429, 2.877, 17.944], [9.598, 4.608, 21.824], [4.149, 2.86, 17.809], [9.353, 8.161, 19.571], [6.927, 2.857, 22.918], [2.939, 6.333, 21.344], [7.979, 6.355, 19.199], [2.676, 9.819, 19.212], [9.599, 8.103, 21.835], [2.933, 9.856, 21.348], [2.934, 2.844, 21.338], [2.972, 4.591, 23.298], [9.599, 1.105, 21.83], [0.532, 1.106, 23.361], [0.529, 4.605, 23.356], [6.93, 9.855, 22.926], [5.357, 8.185, 17.854], [1.377, 6.216, 17.578], [0.211, 2.855, 21.54], [1.683, 9.851, 22.936], [5.783, 8.101, 23.35], [0.212, 9.852, 21.552], [7.945, 2.868, 19.26], [5.373, 4.564, 17.85], [5.778, 4.604, 23.348], [0.188, 1.467, 15.963], [8.219, 4.612, 23.289], [0.137, 4.575, 18.18], [5.392, 1.152, 17.94], [6.8, 1.133, 19.463], [6.802, 4.661, 19.35], [1.682, 6.347, 22.929], [0.04, 8.066, 17.867], [1.506, 8.048, 19.321], [4.342, 1.105, 21.828], [9.281, 10.003, 17.655], [5.78, 1.11, 23.351], [9.33, 1.05, 19.705], [6.807, 8.078, 19.32], [4.35, 8.099, 21.826], [0.101, 1.128, 17.991], [5.458, 9.854, 21.542], [0.228, 2.694, 13.745], [1.683, 2.851, 22.927], [5.464, 6.349, 21.528], [2.72, 4.378, 15.451], [7.352, 1.623, 11.888], [1.862, 2.542, 15.672], [2.562, 6.309, 16.002], [3.092, 3.63, 11.214], [1.638, 7.956, 15.395], [8.348, 1.181, 14.936], [5.808, 7.998, 15.894], [4.421, 1.291, 11.378], [8.821, 4.985, 14.02], [5.889, 0.329, 12.224], [3.509, 5.791, 11.87], [0.714, 7.842, 13.638], [9.439, 6.254, 17.807], [8.483, -0.124, 11.356], [7.045, 2.778, 15.586], [6.694, 2.846, 17.617], [7.32, 6.029, 14.772], [6.61, 9.946, 17.612], [6.181, 5.775, 13.168], [2.973, 0.906, 15.544], [7.984, 10.011, 16.0], [1.542, 2.622, 12.284], [2.478, 9.615, 16.007], [5.412, 4.216, 15.783]]}, "run_times": ["melt and quench of 2 cells with the learned potential PET-MAD, 64 runs (168 atoms): 2,048 to 5,435 s each on 4 vCPUs (AMD EPYC, Intel Xeon).", "r²SCAN relaxation, 128 runs (168 atoms): 111 to 1,016 s each on 16 vCPUs (AMD EPYC, Intel Xeon).", "HSE06 single point, 4 runs (168 atoms): 385 to 671 s each on 16 vCPUs (AMD EPYC, Intel Xeon)."]}